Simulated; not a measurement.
{"material": "amorphous Ti₀.₉Al₀.₁O₁.₉₅ on monolayer MoS₂", "family": "amorphous insulators on monolayer channels", "design": {"channel": "MoS2", "host": "Ti", "guest": "Al", "share": 0.1, "nitrogen": 0}, "what": "one periodic stack of amorphous Ti₀.₉Al₀.₁O₁.₉₅ and monolayer MoS₂, with two interfaces", "formula": "Al4Mo12Ti36H8O82S24", "method": "A stack is periodic, with one perfect trigonal prismatic sheet of 12 formula units between the two faces of a film of the insulator. The film was melted and quenched alone by the learned potential PET-MAD, with every mass set to 25 u, and four hydrogens on each face, which extra anions balance (two H₂O in an oxide). Restraints kept it within 21 Å, the anions apart, and each hydrogen on an anion near its face. That potential, with D3's dispersion, laid the sheet on the film and set the stack's height. Then r²SCAN+rVV10 relaxed its atoms for up to about eight steps at Γ, and r²SCAN at one other k-point lined up the sheet and the film's middle by the potentials at their atoms. The insulator's edges are medians over 6 cells of the glass alone, which PET-MAD quenched and r²SCAN relaxed. They are from PBE0 with 1/ε∞ of exact exchange, in one snapshot of PET-MAD's zero-point and 300 K vibrations. The sheet is cut from the 2H crystal, as r²SCAN+rVV10 relaxes that. Its edges are the free sheet's in HSE06, each moved as spin–orbit coupling moves r²SCAN's. The code is our DFT code, but for the crystal, the spin–orbit shifts and the glass's ε∞, which are VASP's.", "check_against_measurements": {"summary": "This method failed its check, against 20 barriers for holes by photoemission on MoS₂ and WS₂ of one or more layers. A change of insulator was 1.31 eV off (root mean square), where 0.5 was allowed and predicting no change gives 1.28. The values were 1.0 eV off, and the worst, one each of TiO₂ and ZnO, 2.5 eV. Three changes of channel on silica were 0.95 eV off, against 0.57. Six conduction edges by internal photoemission were from 0.4 eV too low to 1.4 eV too high. These figures are from before hydrogen was tethered to the anions in the melt. The channel's gap, which the barrier for electrons subtracts, is unchecked, as are the density, the permittivity and the bonds.", "properties": {}}, "caveats": ["The barriers rest on the dipoles of the film's faces, which the potential and the assumed amount of hydrogen set, and the standard errors leave that out. The potential feels no long-range field, and nothing keeps a film unpolarised. So a stack's barriers are for the film's middle, between faces whose own can differ by 2 eV. An insulator that is grown on a sheet may meet it quite differently, and its screening of the sheet's gap isn't included.", "A stack has a gap if r²SCAN gives it over 0.3 eV at its one k-point. The others are averaged in, and the mean is unsound if they are the majority.", "By our own rule, a cell is partly crystallised if its cations' strongest Bragg peak is over half a perfect crystal's. Glassy ones have 0.15 to 0.4 of it, and some lie between.", "The hybrid's gaps of these glasses can miss those of real films by about 2 eV either way. Silica's is 9.9 eV against a measured 8.9 (Afanas'ev and Stesmans, 2000).", "The quick quench leaves defects in some films, such as molecules of water, or silicon with under four anions."], "against_photoemission": "This very pair wasn't compared. In the check's TiO₂ on monolayer MoS₂, the barrier for holes is within 0.1 eV of one group's measured value. In the check's TiO₂ on multilayer MoS₂, the barrier for holes is 2.49 eV above one group's measured value. Those two groups' measurements conflict by about 2.5 eV, once the calculated change with thickness is allowed for. This design may miss by another amount.", "this_stack": {"electron_barrier_ev": 0.307, "hole_barrier_ev": 2.356, "r2scan_gap_at_one_k_point_ev": 1.424}, "mean_of_all_stacks": {"electron_barrier_ev": 0.378, "hole_barrier_ev": 2.288, "percent_with_a_gap": 100.0}, "partly_crystallised": false, "strongest_bragg_peak_of_the_cations": 0.26, "closest_pair_across_without_hydrogen": {"atoms": "S–O", "angstrom": 2.86}, "hydrogens_on_no_anion": 0, "quench_ps": 14.1, "structure_from_learned_potential": {"lattice_angstrom": [[11.0, 0.0, 0.0], [-5.5, 9.526, 0.0], [0.0, 0.0, 23.837]], "sites_fractional": [["Mo", 0.1821, 0.6698, 0.0663], ["S", 0.8523, 0.3382, 0.0023], ["S", 0.8499, 0.3375, 0.1321], ["Mo", 0.3505, 0.0032, 0.0661], ["S", 0.0161, 0.6691, 0.0005], ["S", 0.0161, 0.6711, 0.1311], ["Mo", 0.1846, 0.17, 0.0667], ["S", 0.8503, 0.8367, 0.9998], ["S", 0.8507, 0.8371, 0.1301], ["Mo", 0.3501, 0.5034, 0.0661], ["S", 0.0192, 0.1721, 0.0012], ["S", 0.0166, 0.1691, 0.1316], ["Mo", 0.5165, 0.8358, 0.0654], ["S", 0.182, 0.5036, 0.0017], ["S", 0.1841, 0.5046, 0.1317], ["Mo", 0.5178, 0.3364, 0.0668], ["S", 0.1846, 0.0045, 0.0008], ["S", 0.1832, 0.0024, 0.1312], ["Mo", 0.6833, 0.6697, 0.0653], ["S", 0.3518, 0.3352, 0.0023], ["S", 0.3511, 0.3377, 0.1318], ["Mo", 0.8513, 0.0033, 0.0654], ["S", 0.5159, 0.6693, 0.0], ["S", 0.5171, 0.6707, 0.1306], ["Mo", 0.6844, 0.1705, 0.0664], ["S", 0.3492, 0.8359, 0.0008], ["S", 0.3506, 0.8365, 0.1309], ["Mo", 0.8501, 0.5039, 0.0664], ["S", 0.5178, 0.1705, 0.0013], ["S", 0.5172, 0.1697, 0.1317], ["Mo", 0.0168, 0.8363, 0.0652], ["S", 0.6827, 0.5012, 0.0008], ["S", 0.6837, 0.5046, 0.1312], ["Mo", 0.0173, 0.3374, 0.0671], ["S", 0.6849, 0.0046, 0.0005], ["S", 0.684, 0.0023, 0.1306], ["O", 0.2646, 0.6178, 0.396], ["Ti", 0.2876, 0.5408, 0.3274], ["O", 0.5909, 0.9574, 0.8599], ["O", 0.7402, 0.396, 0.3854], ["Ti", 0.6937, 0.7899, 0.4814], ["Ti", 0.7868, 0.7093, 0.8238], ["Ti", 0.9723, 0.2777, 0.7564], ["Ti", 0.6777, 0.3647, 0.8537], ["O", 0.3347, 0.9479, 0.5555], ["Ti", 0.1966, 0.6029, 0.7817], ["O", 0.0597, 0.7774, 0.7246], ["O", 0.5183, 0.3704, 0.708], ["Ti", 0.422, 0.788, 0.429], ["O", 0.4344, 0.3897, 0.5254], ["O", 0.6467, 0.8943, 0.535], ["O", 0.162, 0.9947, 0.4743], ["Ti", 0.7164, 0.0032, 0.3656], ["O", 0.2395, 0.4193, 0.4991], ["O", 0.1084, 0.578, 0.6293], ["O", 0.9104, 0.0852, 0.8604], ["O", 0.6244, 0.084, 0.5727], ["O", 0.2825, 0.0063, 0.6674], ["Ti", 0.0442, 0.3432, 0.5055], ["O", 0.264, 0.5371, 0.7181], ["O", 0.0036, 0.1274, 0.7482], ["Ti", 0.3259, 0.9773, 0.4799], ["O", 0.8387, 0.6242, 0.5536], ["O", 0.1825, 0.3519, 0.3309], ["Ti", 0.3979, 0.5495, 0.5407], ["O", 0.0186, 0.3891, 0.4287], ["O", 0.1869, 0.1601, 0.8603], ["Ti", 0.3812, 0.4145, 0.7142], ["O", 0.5417, 0.7153, 0.437], ["Ti", 0.4769, 0.879, 0.5606], ["O", 0.3567, 0.3777, 0.7886], ["Ti", 0.6761, 0.5839, 0.6769], ["O", 0.78, 0.0452, 0.666], ["O", 0.7086, 0.1923, 0.4393], ["O", 0.6899, 0.3453, 0.7816], ["O", 0.8408, 0.7794, 0.4385], ["O", 0.6046, 0.6494, 0.5364], ["O", 0.4656, 0.6131, 0.313], ["Ti", 0.7905, 0.5964, 0.4017], ["O", 0.7234, 0.8803, 0.3239], ["O", 0.701, 0.1562, 0.3251], ["O", 0.8943, 0.9066, 0.5292], ["Ti", 0.3304, 0.1128, 0.8341], ["O", 0.8525, 0.563, 0.659], ["O", 0.008, 0.0154, 0.6407], ["Ti", 0.2446, 0.9265, 0.7328], ["O", 0.7736, 0.5566, 0.8624], ["O", 0.5195, 0.6063, 0.6987], ["O", 0.6312, 0.7127, 0.8458], ["O", 0.1667, 0.0013, 0.7842], ["O", 0.1325, 0.6975, 0.845], ["Al", 0.1355, 0.1841, 0.6162], ["O", 0.9778, 0.6262, 0.4119], ["O", 0.0413, 0.0381, 0.3817], ["O", 0.7953, 0.176, 0.7817], ["O", 0.295, 0.7744, 0.7399], ["O", 0.9039, 0.1712, 0.3663], ["O", 0.4932, 0.9589, 0.4784], ["O", 0.2078, 0.5933, 0.2709], ["O", 0.6392, 0.2002, 0.6775], ["Ti", 0.4288, 0.726, 0.6968], ["Ti", 0.6354, 0.4853, 0.5395], ["Ti", 0.7104, 0.0771, 0.4977], ["O", 0.34, 0.5365, 0.6109], ["O", 0.5142, 0.905, 0.3741], ["O", 0.9787, 0.3216, 0.6843], ["O", 0.065, 0.1741, 0.4715], ["Ti", 0.7479, 0.1825, 0.63], ["Ti", 0.0946, 0.2216, 0.387], ["O", 0.2278, 0.1363, 0.5704], ["Ti", 0.9253, 0.6021, 0.7278], ["O", 0.3156, 0.9611, 0.8736], ["O", 0.421, 0.0982, 0.7673], ["O", 0.3483, 0.6602, 0.8313], ["Ti", 0.8737, 0.9697, 0.6951], ["O", 0.8512, 0.3668, 0.5978], ["O", 0.0903, 0.3068, 0.5873], ["Ti", 0.9497, 0.5452, 0.5877], ["O", 0.6066, 0.4842, 0.6152], ["Ti", 0.7643, 0.1182, 0.8539], ["O", 0.7557, 0.2648, 0.8853], ["Ti", 0.5327, 0.7933, 0.8225], ["O", 0.5593, 0.834, 0.7481], ["Al", 0.2253, 0.9852, 0.598], ["Al", 0.6486, 0.7027, 0.3011], ["O", 0.7713, 0.6145, 0.7526], ["Ti", 0.62, 0.3012, 0.4507], ["Ti", 0.1044, 0.5997, 0.4424], ["Ti", 0.2388, 0.3433, 0.8458], ["O", 0.8749, 0.197, 0.5272], ["O", 0.7336, 0.6297, 0.3394], ["O", 0.4841, 0.2631, 0.8645], ["Ti", 0.1511, 0.444, 0.644], ["O", 0.6827, 0.6928, 0.2311], ["O", 0.0679, 0.8227, 0.5939], ["O", 0.784, 0.7758, 0.654], ["O", 0.1168, 0.3889, 0.8112], ["O", 0.9458, 0.8457, 0.8579], ["O", 0.2876, 0.285, 0.4152], ["O", 0.0474, 0.5255, 0.5171], ["O", 0.229, 0.2977, 0.6727], ["O", 0.8487, 0.8783, 0.7688], ["O", 0.3244, 0.46, 0.9032], ["O", 0.9556, 0.4333, 0.3149], ["O", 0.2447, 0.7995, 0.4479], ["O", 0.6493, 0.4966, 0.4537], ["Al", 0.5626, 0.2437, 0.7317], ["Ti", 0.8566, 0.3185, 0.3683], ["Ti", 0.2782, 0.2459, 0.4854], ["O", 0.0061, 0.5081, 0.7634], ["O", 0.6619, 0.3358, 0.5232], ["Ti", 0.9015, 0.8083, 0.5875], ["O", 0.7665, 0.9781, 0.4431], ["O", 0.38, 0.7082, 0.5218], ["O", 0.4272, 0.1696, 0.4591], ["O", 0.4567, 0.8258, 0.6351], ["Ti", 0.9977, 0.0057, 0.8168], ["Ti", 0.9925, 0.9697, 0.4538], ["H", 0.2587, 0.665, 0.2433], ["H", 0.7602, 0.6779, 0.2248], ["H", 0.0321, 0.4948, 0.2897], ["H", 0.6094, 0.1467, 0.323], ["H", 0.35, 0.5554, 0.8925], ["H", 0.1995, 0.7925, 0.86], ["H", 0.0385, 0.6786, 0.8533], ["H", 0.4033, 0.9702, 0.8866]]}, "structure_after_r2scan": {"lattice_angstrom": [[11.0, 0.0, 0.0], [-5.5, 9.526, 0.0], [0.0, 0.0, 23.837]], "sites_fractional": [["Mo", 0.198, 0.6754, 0.0662], ["S", 0.8671, 0.3427, 0.0017], ["S", 0.8648, 0.3421, 0.1324], ["Mo", 0.365, 0.0085, 0.0661], ["S", 0.0314, 0.6748, 0.0002], ["S", 0.0316, 0.676, 0.1316], ["Mo", 0.1986, 0.1749, 0.0668], ["S", 0.865, 0.8422, 0.9998], ["S", 0.8649, 0.8418, 0.1306], ["Mo", 0.3651, 0.5085, 0.0657], ["S", 0.0335, 0.1769, 0.0009], ["S", 0.0312, 0.1741, 0.1321], ["Mo", 0.532, 0.8418, 0.065], ["S", 0.1966, 0.5084, 0.0014], ["S", 0.1997, 0.5096, 0.1319], ["Mo", 0.5318, 0.341, 0.0667], ["S", 0.1986, 0.0096, 0.0005], ["S", 0.1979, 0.0074, 0.1317], ["Mo", 0.6978, 0.6752, 0.0653], ["S", 0.3657, 0.3398, 0.0017], ["S", 0.3655, 0.3426, 0.1321], ["Mo", 0.8657, 0.0088, 0.0656], ["S", 0.5309, 0.6745, 0.9994], ["S", 0.5313, 0.6758, 0.1304], ["Mo", 0.699, 0.1755, 0.0663], ["S", 0.3643, 0.8417, 0.0002], ["S", 0.3661, 0.8418, 0.1312], ["Mo", 0.8653, 0.5086, 0.0663], ["S", 0.5323, 0.1751, 0.0007], ["S", 0.5317, 0.1742, 0.1319], ["Mo", 0.0316, 0.842, 0.0655], ["S", 0.6976, 0.5066, 0.0005], ["S", 0.6987, 0.5095, 0.1313], ["Mo", 0.032, 0.3419, 0.0672], ["S", 0.7003, 0.0107, 0.9999], ["S", 0.6983, 0.0074, 0.1311], ["O", 0.2584, 0.6134, 0.3964], ["Ti", 0.2813, 0.5389, 0.3272], ["O", 0.5933, 0.9602, 0.8609], ["O", 0.7355, 0.3916, 0.3858], ["Ti", 0.6869, 0.7845, 0.4817], ["Ti", 0.7863, 0.7135, 0.8227], ["Ti", 0.9694, 0.2733, 0.7577], ["Ti", 0.6784, 0.3681, 0.8526], ["O", 0.3269, 0.9444, 0.5556], ["Ti", 0.1931, 0.6042, 0.7826], ["O", 0.0564, 0.7855, 0.7249], ["O", 0.5129, 0.3699, 0.7083], ["Ti", 0.4156, 0.7827, 0.4295], ["O", 0.4293, 0.3848, 0.5262], ["O", 0.639, 0.8888, 0.5346], ["O", 0.1572, 0.9944, 0.4746], ["Ti", 0.7097, 0.9988, 0.3657], ["O", 0.2336, 0.4128, 0.4987], ["O", 0.1072, 0.58, 0.6284], ["O", 0.9178, 0.0989, 0.858], ["O", 0.6164, 0.0793, 0.5716], ["O", 0.2813, 0.0071, 0.6669], ["Ti", 0.0366, 0.3379, 0.5058], ["O", 0.2635, 0.5414, 0.7177], ["O", 0.0021, 0.1268, 0.7473], ["Ti", 0.3197, 0.9741, 0.4798], ["O", 0.8356, 0.6189, 0.5509], ["O", 0.1783, 0.3494, 0.3319], ["Ti", 0.3927, 0.5468, 0.5393], ["O", 0.0119, 0.3855, 0.4289], ["O", 0.1868, 0.1616, 0.8605], ["Ti", 0.3773, 0.4161, 0.7149], ["O", 0.5329, 0.7079, 0.4382], ["Ti", 0.468, 0.8754, 0.5609], ["O", 0.352, 0.3806, 0.7891], ["Ti", 0.6718, 0.5853, 0.6775], ["O", 0.7804, 0.0497, 0.6645], ["O", 0.7014, 0.1851, 0.4383], ["O", 0.6883, 0.3457, 0.7806], ["O", 0.8341, 0.7747, 0.4385], ["O", 0.601, 0.6444, 0.5366], ["O", 0.4591, 0.6103, 0.3136], ["Ti", 0.7833, 0.5903, 0.402], ["O", 0.7181, 0.8754, 0.3245], ["O", 0.6982, 0.1529, 0.3242], ["O", 0.8871, 0.9011, 0.5294], ["Ti", 0.3292, 0.1136, 0.8355], ["O", 0.8549, 0.5712, 0.6572], ["O", 0.0077, 0.017, 0.6425], ["Ti", 0.2448, 0.9294, 0.7329], ["O", 0.7792, 0.5608, 0.8589], ["O", 0.5163, 0.6073, 0.6985], ["O", 0.6283, 0.7114, 0.8447], ["O", 0.1667, 0.0055, 0.7846], ["O", 0.1288, 0.6989, 0.845], ["Al", 0.132, 0.1848, 0.6169], ["O", 0.9716, 0.623, 0.4123], ["O", 0.0345, 0.0323, 0.3817], ["O", 0.7896, 0.1736, 0.7812], ["O", 0.2923, 0.777, 0.7398], ["O", 0.8984, 0.167, 0.3672], ["O", 0.4865, 0.9554, 0.4787], ["O", 0.1997, 0.5928, 0.2724], ["O", 0.6315, 0.1978, 0.6767], ["Ti", 0.4269, 0.7294, 0.6987], ["Ti", 0.6278, 0.4774, 0.5398], ["Ti", 0.7024, 0.0706, 0.4972], ["O", 0.3356, 0.5318, 0.609], ["O", 0.5092, 0.901, 0.3749], ["O", 0.9832, 0.3284, 0.6868], ["O", 0.0558, 0.17, 0.4709], ["Ti", 0.7393, 0.1792, 0.6286], ["Ti", 0.089, 0.2175, 0.3868], ["O", 0.2212, 0.1341, 0.5704], ["Ti", 0.9259, 0.6089, 0.7267], ["O", 0.3122, 0.9608, 0.8746], ["O", 0.4183, 0.098, 0.7674], ["O", 0.3476, 0.6647, 0.8316], ["Ti", 0.8708, 0.9692, 0.6942], ["O", 0.8481, 0.3649, 0.5995], ["O", 0.0833, 0.3044, 0.5877], ["Ti", 0.9469, 0.5436, 0.588], ["O", 0.6083, 0.4832, 0.6155], ["Ti", 0.7649, 0.1219, 0.8542], ["O", 0.7591, 0.2713, 0.8838], ["Ti", 0.5321, 0.7963, 0.8236], ["O", 0.5599, 0.8375, 0.7488], ["Al", 0.2178, 0.9825, 0.5984], ["Al", 0.6421, 0.6982, 0.3012], ["O", 0.768, 0.6154, 0.7509], ["Ti", 0.6148, 0.2963, 0.4503], ["Ti", 0.0982, 0.5959, 0.4427], ["Ti", 0.2339, 0.3438, 0.8467], ["O", 0.8664, 0.1951, 0.5272], ["O", 0.7234, 0.6227, 0.3405], ["O", 0.4844, 0.2657, 0.863], ["Ti", 0.1479, 0.4444, 0.6445], ["O", 0.6778, 0.6874, 0.2319], ["O", 0.0611, 0.8199, 0.594], ["O", 0.7781, 0.7757, 0.653], ["O", 0.1145, 0.3934, 0.8107], ["O", 0.9426, 0.8502, 0.8582], ["O", 0.2803, 0.2755, 0.4156], ["O", 0.0421, 0.5206, 0.517], ["O", 0.2257, 0.2996, 0.6729], ["O", 0.8494, 0.8788, 0.768], ["O", 0.3268, 0.4621, 0.9025], ["O", 0.9526, 0.4303, 0.3159], ["O", 0.2383, 0.7952, 0.4485], ["O", 0.6414, 0.4905, 0.4537], ["Al", 0.5583, 0.2433, 0.7317], ["Ti", 0.852, 0.3141, 0.3688], ["Ti", 0.2704, 0.2419, 0.4863], ["O", 0.0054, 0.5168, 0.7632], ["O", 0.6589, 0.331, 0.5229], ["Ti", 0.8911, 0.7966, 0.5861], ["O", 0.7606, 0.9736, 0.4432], ["O", 0.3719, 0.705, 0.5216], ["O", 0.4227, 0.1663, 0.4597], ["O", 0.4517, 0.8235, 0.6351], ["Ti", 0.0001, 0.009, 0.8166], ["Ti", 0.9853, 0.9652, 0.4533], ["H", 0.2435, 0.6503, 0.2399], ["H", 0.7553, 0.6725, 0.2254], ["H", 0.0286, 0.4908, 0.2898], ["H", 0.608, 0.1457, 0.3189], ["H", 0.3504, 0.5576, 0.8929], ["H", 0.1941, 0.792, 0.8619], ["H", 0.0334, 0.6729, 0.8552], ["H", 0.3962, 0.9698, 0.8919]]}, "definitions": "The barrier for holes is the channel's valence edge less the insulator's, and that for electrons is the insulator's conduction edge less the channel's. By our own rule, the glass's valence edge passes over one filled level for every 20 anions, which in oxides usually puts it 0.2 to 0.7 eV under the highest, and with nitrogen can put it further. Its conduction edge passes over up to as many empty levels that are spread over fewer than ten atoms.", "run_times": ["r²SCAN and HSE06 on the channel in our DFT code, 2 runs (3 to 12 atoms): 8 to 30 s each on 16 vCPUs (AMD EPYC, Intel Xeon).", "melt, quench and vibrations of the glass with PET-MAD, 6 runs (106 atoms): 2,330 to 3,290 s each on 4 vCPUs (AMD EPYC).", "r²SCAN relaxation of the glass in our DFT code, 6 runs (106 atoms): 191 to 702 s each on 16 vCPUs (AMD EPYC, Intel Xeon).", "levels of the glass in our DFT code, once with HSE06 and twice with dielectric-dependent PBE0, 6 runs (106 atoms): 245 to 395 s each on 16 vCPUs (AMD EPYC).", "melt and quench of the film with PET-MAD, 16 runs (130 atoms): 1,498 to 1,637 s each on 4 vCPUs (AMD EPYC).", "relaxation of the sheet on the film with PET-MAD and D3, 16 runs (166 atoms): 417 to 901 s each on 4 vCPUs (AMD EPYC).", "r²SCAN+rVV10 relaxation of the stack in our DFT code, 16 runs (166 atoms): 62 to 197 s each on 16 vCPUs (AMD EPYC, Intel Xeon)."]}